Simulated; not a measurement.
{"formula": "YSeF", "space_group": "P2_1/m", "property": "self-trapping of a carrier as a small polaron", "of": {"carrier": "hole"}, "method": {"name": "r²SCAN supercell at one k-point, searched from several distortions in PBEsol, with the carrier's self-interaction avoided by taking its energy from an orbital of the distorted, neutral cell and its forces from a run with a twentieth of it, and corrected for the cell's size", "program": "VASP 6.6.1, with our DFT code for the permittivities, and pydefect 0.10.1 for the correction", "known_error": "In 34 cases in oxides and halides, of which only three were free holes, it agreed with measurement on whether a carrier traps itself."}, "notes": ["Only a few of the crystal's bonds and sites were distorted, so a trap elsewhere isn't ruled out.", "The remaining notes are on the crystal's structure and ground state.", "The gap in r²SCAN is typically 20 to 30% too narrow, by our tests."], "caution": "Some of these results are doubtful; see the notes after them.", "structure": {"cell": {"a": 9.982, "b": 4.086, "c": 13.033, "beta": 104.73}, "sites": [["Y", "2e", 0.0389, 0.25, 0.3799], ["Y", "2e", 0.377, 0.25, 0.8864], ["Y", "2e", 0.5443, 0.25, 0.3726], ["Y", "2e", 0.8831, 0.25, 0.8609], ["Se", "2e", 0.1602, 0.25, 0.9885], ["Se", "2e", 0.3289, 0.25, 0.4819], ["Se", "2e", 0.5868, 0.25, 0.7708], ["Se", "2e", 0.7579, 0.25, 0.2642], ["F", "2e", 0.0859, 0.25, 0.2062], ["F", "2e", 0.5503, 0.25, 0.0444], ["F", "2e", 0.9128, 0.25, 0.6935], ["F", "2e", 1.0189, 0.25, 0.5501]], "relaxed_in": "r²SCAN", "starting_structure": "a calculated one from the Materials Project"}, "values": {"trapping_energy_eV": 0.0}, "ground_state": {"method": "r²SCAN", "program": "our DFT code", "energy_above_hull_meV_per_atom": 12, "magnetic_order": "none"}, "notes_on_the_results": {"notes": ["The supercell has 72 atoms, and its images lie 10.0 Å apart. In that cell, at one mean-value k-point, away from Γ, VASP relaxed seven starting distortions with PBEsol, and then with r²SCAN the two lowest that stayed localised and the likeliest that didn't. In r²SCAN, at that k-point, the undistorted cell's highest filled orbital is 82% on Se and 15% on Y, counting only what lies within spheres about the atoms.", "No self-trapped hole was found. Held on a pair of Se that were 4.09 Å apart, it costs 0.01 eV more than a free hole at the valence-band top, and is on the verge of spreading out. So the trapping energy is given as 0, though that cost is within this method's error. A large polaron, wider than the cell, isn't ruled out.", "A starting distortion around a single atom was calculated for Se and F, and for no other element. A lower state may have been missed, since the starting structures covered two of the four sites of Se and two of the four sites of F."]}, "run_times": {"this_property": ["Our DFT code, r²SCAN single point (24 atoms, 18 k-points): 19 s on 4 vCPUs (AMD EPYC).", "Our DFT code, r²SCAN DFPT Γ-point phonons, permittivity and Born charges with their ground state (24 atoms, 36 k-points, further k-points of its own for the field's response): 3.0 min on 16 vCPUs (AMD EPYC).", "pydefect, finite-size charge corrections, 6 runs: 2 to 6 s each on 4 vCPUs (AMD EPYC), summing to 20 s."]}}